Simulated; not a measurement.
{"material": "amorphous As₃₁Ge₅Se₆₄", "family": "selector and phase-change alloys", "design": {"base": "Se", "second": "As", "second_percent": 31, "third": "Ge", "third_percent": 5, "fourth": null, "fourth_percent": 0}, "nominal_atomic_percent": {"As": 31.0, "Ge": 5.0, "Se": 64.0}, "method": "One cell of this glass, which learned potentials quenched from the melt and DFT then relaxed. One cell's values scatter about the glass's. The melts were cooled under a load, which was chosen to bring six trial glasses near their measured densities. So fast a quench leaves more disorder than a real glass has, and the composition may really crystallise or unmix. VASP then calculated the cells in r²SCAN+rVV10 at one k-point, without spin. A cell counts as relaxed if no force is over 0.15 eV/Å. A learned potential proposes how the ions follow a strain or a field, and directions in which it slides are pinned. That can leave one cell's modulus a fifth too high. The moduli are Voigt's averages, an upper bound. Neighbours are counted within 0.4 Å of the sum of their covalent radii but not across four-membered rings, and their means are over the atoms. The mean bond length averages each kind of bond's median. The formation energy is from the elements' crystals and molecules, whose runs had their own cutoff and k-meshes, with no correction. The electrons' responses are plain r²SCAN's. The spectrum is of independent electrons on a finer mesh, with the empty bands raised by HSE06's shift. Tauc's line is fitted where α is 100,000 to 400,000 per cm. The index is at 1550 nm, from that spectrum alone. The index leaves out the defects' absorption, below the Tauc gap or under 0.25 eV in r²SCAN. A nearly gapless cell's index can be a fifth from the others'.", "check_against_measurements": {"summary": "Against measurements on chalcogenide films and glasses, this method's mean error, and its root-mean-square error in a change, were: density 3% low and 4% (32 cases, and 1 with no value); Young's modulus 14% low and 20% (32 cases); index 7% high and 11% (18 cases); dielectric constant κ 4% high and 24% (8 cases, and 2 with no value); Tauc gap 22% low and 29% (27 cases). Over amorphous materials of all sorts, they were 1% high and 2% for 50 bond lengths, and 1% high and 13% for 53 coordination numbers. Between like materials the Tauc gap did no better than predicting no change. There were too few cases to judge dielectric constant κ. No formation energy or thermal conductivity was compared.", "properties": {"density": {"bar": "met", "least_change_taken_as_resolved": "10%"}, "Young's modulus": {"bar": "missed, with an error in a change of 20%, against a bar of 13% and 44% for predicting no change", "least_change_taken_as_resolved": "22%"}, "refractive index": {"bar": "missed, with an error in a change of 11%, against a bar of 3.5% and 22% for predicting no change", "least_change_taken_as_resolved": "13%"}, "mean bond length": {"bar": "missed, with an error in a change of 2.7% among films, against a bar of 2% and 22% for predicting no change", "least_change_taken_as_resolved": "4%"}, "mean coordination number": {"bar": "missed, with an error in a change of 13% (15% among films), against a bar of 10% and 69% for predicting no change", "least_change_taken_as_resolved": "17%"}}, "failed": {"Tauc gap, between like materials": "an error in a change of 29%, against a bar of 9% and 24% for predicting no change"}}, "atoms_in_the_cell": {"As": 30, "Ge": 5, "Se": 62}, "density_g_per_cm3": 4.31, "youngs_modulus_gpa": 14.269, "mean_coordination": 2.412, "mean_bond_length_angstrom": 2.414, "formation_energy_ev_per_atom": -0.045, "bulk_modulus_gpa": 11.847, "shear_modulus_gpa": 5.491, "failures": [], "structure_from_the_learned_potential": {"cubic_cell_side_angstrom": 14.164, "positions_angstrom": {"As": [[2.91, 5.817, 13.159], [3.456, 12.919, 9.843], [5.393, 11.971, 12.61], [12.314, 5.792, 0.936], [9.739, 1.129, 2.176], [11.35, 5.619, 6.255], [9.821, 2.41, 5.65], [11.977, 6.229, 8.595], [3.877, 6.899, 7.225], [6.567, 12.001, 6.682], [9.187, 8.147, 9.281], [5.987, 8.807, 13.789], [10.402, 8.87, 7.221], [3.486, 2.477, 12.085], [2.809, 10.553, 9.309], [13.699, 3.671, 3.102], [0.667, 8.63, 11.589], [5.552, 6.692, 11.027], [0.776, 0.64, 3.527], [3.02, 9.476, 1.008], [7.197, 13.445, 0.709], [10.257, 7.897, 2.383], [7.187, 1.132, 7.836], [9.797, 3.849, 9.836], [2.564, 11.759, 3.129], [6.129, 2.058, 2.277], [11.106, 11.38, 9.638], [1.569, 4.187, 0.33], [10.452, 3.677, 13.28], [4.988, 4.888, 3.528]], "Ge": [[0.847, 6.144, 6.736], [11.845, 0.458, 9.923], [0.378, 12.124, 11.434], [13.268, 11.937, 2.454], [6.351, 3.377, 10.316]], "Se": [[5.622, 8.855, 9.882], [7.524, 9.681, 1.283], [13.785, 1.72, 1.694], [7.265, 7.076, 12.768], [14.131, 5.26, 8.731], [12.555, 8.526, 8.241], [9.866, 12.88, 2.426], [1.097, 12.401, 1.265], [6.798, 4.347, 2.008], [4.556, 7.61, 1.172], [2.077, 4.305, 11.391], [7.829, 3.24, 6.833], [2.159, 0.04, 6.602], [0.468, 11.121, 9.3], [2.801, 4.908, 6.27], [0.962, 0.574, 8.466], [11.675, 3.38, 6.936], [9.87, 13.365, 10.215], [9.946, 0.32, 6.692], [4.504, 11.205, 5.621], [13.689, 10.402, 12.83], [11.833, 2.75, 10.596], [13.334, 6.261, 5.056], [5.777, 12.511, 10.288], [2.042, 9.377, 3.214], [7.893, 7.885, 2.81], [13.216, 13.334, 4.363], [10.762, 9.799, 3.756], [9.879, 5.4, 11.698], [8.355, 2.163, 10.737], [4.502, 11.272, 1.791], [7.771, 11.825, 13.159], [12.739, 0.211, 7.727], [1.641, 4.873, 2.61], [1.01, 7.262, 13.599], [11.583, 12.513, 0.87], [2.93, 9.387, 11.524], [7.852, 1.001, 3.668], [12.841, 4.064, 13.498], [9.645, 9.888, 10.831], [5.864, 0.129, 6.121], [1.862, 8.26, 7.081], [6.806, 5.519, 9.354], [3.051, 2.302, 0.305], [5.53, 3.674, 12.52], [13.097, 9.681, 3.271], [13.363, 0.001, 11.712], [5.338, 0.037, 13.519], [7.164, 8.754, 8.135], [2.52, 13.029, 12.064], [7.41, 11.06, 4.777], [2.392, 11.774, 6.638], [5.056, 7.778, 5.338], [10.275, 11.215, 7.387], [10.094, 8.737, 0.137], [6.316, 5.784, 5.382], [11.995, 7.568, 13.463], [10.082, 4.917, 1.177], [0.247, 2.45, 5.048], [5.076, 2.127, 8.81], [4.652, 2.578, 4.122], [8.563, 1.16, 0.067]]}}, "structure_relaxed_by_dft": {"cubic_cell_side_angstrom": 14.248, "positions_angstrom": {"As": [[2.72, 5.691, 12.902], [3.226, 12.964, 10.145], [5.375, 11.933, 12.595], [12.258, 5.78, 1.189], [9.811, 1.277, 1.729], [11.542, 5.754, 6.191], [10.29, 2.652, 5.692], [11.992, 6.745, 8.439], [3.983, 7.322, 7.1], [6.623, 12.11, 7.073], [9.119, 8.359, 9.216], [6.039, 8.664, 13.896], [10.066, 9.22, 7.016], [3.415, 2.359, 11.956], [2.67, 10.553, 9.196], [13.903, 3.502, 3.081], [0.339, 8.603, 11.5], [5.731, 6.852, 11.281], [0.948, 0.435, 3.609], [3.174, 9.067, 0.97], [7.207, 13.363, 0.74], [10.221, 8.112, 2.61], [7.398, 1.285, 7.886], [9.949, 4.039, 9.92], [2.178, 10.723, 3.46], [6.202, 1.86, 2.548], [11.116, 11.561, 9.614], [1.489, 4.077, 0.16], [10.304, 3.861, 13.459], [4.987, 4.792, 3.674]], "Ge": [[0.911, 6.476, 6.706], [11.802, 0.556, 9.994], [0.178, 12.104, 11.464], [13.401, 11.912, 2.459], [6.395, 3.572, 10.268]], "Se": [[5.805, 9.175, 10.399], [7.371, 9.77, 1.363], [14.034, 1.502, 1.751], [7.556, 7.108, 12.904], [14.189, 5.935, 8.809], [12.407, 8.98, 7.699], [10.092, 13.158, 2.128], [1.334, 12.055, 1.564], [6.601, 4.14, 1.963], [4.705, 7.186, 1.003], [1.882, 4.086, 11.229], [8.181, 3.298, 6.759], [2.874, 0.255, 6.934], [0.366, 11.182, 9.263], [2.887, 5.201, 6.484], [1.925, 0.498, 9.04], [11.991, 3.611, 7.128], [9.862, 13.516, 10.359], [10.529, 0.361, 6.548], [4.727, 11.35, 5.794], [13.594, 10.414, 12.877], [11.886, 2.812, 10.75], [13.544, 6.25, 4.968], [5.525, 13.359, 10.557], [1.653, 8.459, 2.732], [7.824, 8.091, 2.938], [13.363, 13.279, 4.394], [10.767, 10.13, 3.865], [10.179, 5.598, 11.75], [8.406, 2.435, 10.824], [4.384, 10.542, 2.535], [7.731, 11.928, 13.08], [12.557, 0.301, 7.716], [1.729, 4.769, 2.434], [0.865, 7.177, 13.446], [11.905, 12.558, 0.733], [2.662, 9.14, 11.182], [8.332, 1.047, 3.627], [12.69, 3.977, 13.852], [9.878, 9.874, 10.853], [6.496, 0.096, 6.03], [1.923, 8.646, 6.747], [6.799, 5.766, 9.428], [3.059, 2.254, 0.098], [5.41, 3.623, 12.42], [13.024, 9.674, 3.222], [13.512, 0.044, 11.593], [4.924, 13.671, 14.195], [6.976, 9.167, 8.375], [2.31, 12.881, 12.328], [7.531, 10.811, 5.352], [2.507, 12.193, 6.572], [5.148, 7.843, 5.086], [9.927, 11.53, 7.528], [10.112, 8.797, 0.321], [6.377, 5.852, 5.389], [12.113, 7.695, 13.898], [9.933, 5.154, 1.243], [0.473, 2.356, 5.034], [5.298, 2.358, 8.569], [4.893, 2.509, 4.477], [8.127, 1.212, 14.212]]}}, "run_times": ["melt and quench on a learned NEP in LAMMPS, and an anneal on PET-MAD-S 1.6, 6 runs (97 to 103 atoms): 1,521 to 1,635 s each on 4 vCPUs (AMD EPYC).", "r²SCAN+rVV10 relaxation in VASP, 6 runs (97 to 103 atoms): 594 to 3,934 s each on 16 vCPUs (AMD EPYC).", "r²SCAN response to a field in VASP, 4 runs (97 to 103 atoms): 2,036 to 3,321 s each on 16 vCPUs (AMD EPYC).", "r²SCAN+rVV10 force constants in VASP, 4 runs (97 to 103 atoms): 518 to 1,012 s each on 16 vCPUs (AMD EPYC).", "r²SCAN+rVV10 elastic constants in VASP, 6 runs (97 to 103 atoms): 723 to 3,141 s each on 16 vCPUs (AMD EPYC, Intel Xeon).", "HSE06 levels in VASP, 4 runs (97 to 103 atoms): 224 to 320 s each on 16 vCPUs (AMD EPYC).", "r²SCAN optical spectrum in VASP, 4 runs (97 to 103 atoms): 616 to 1,071 s each on 16 vCPUs (AMD EPYC)."]}